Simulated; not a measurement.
{"formula": "Hf6Co7Al16", "space_group": "Fm-3m", "property": "phonon-limited electrical resistivity", "method": {"name": "An attempt at harmonic phonons and their coupling to each spin's electrons by linear response in PBEsol, without spin–orbit coupling", "program": "dft", "known_error": "It leaves out magnons and disorder of the spins, and in our tests it gave 0.24 to 0.79 times the measured resistivities of seven magnets that are ordered at 300 K, and Fe's current a polarisation of 21%, against 77% measured in a film (arXiv:2412.20531)."}, "notes": ["It's in PBEsol since we don't run r²SCAN's linear response on magnets.", "The remaining notes are on the crystal's structure and ground state.", "r²SCAN can give a metal moments that are too large, or that the real one lacks, and can choose the wrong order."], "structure": {"cell": {"a": 11.923}, "sites": [["Hf", "24e", 0.3039, 0, 0], ["Co", "4a", 0, 0, 0], ["Co", "24d", 0, 0.25, 0.25], ["Al", "32f", 0.1183, 0.1183, 0.1183], ["Al", "32f", 0.3337, 0.3337, 0.3337]], "relaxed_in": "r²SCAN", "starting_structure": "a calculated one from the Materials Project"}, "values": {"resistivity_300K_microohm_cm": null}, "ground_state": {"method": "r²SCAN", "program": "dft", "energy_above_hull_meV_per_atom": 0, "magnetic_order": "ferrimagnetic"}, "notes_on_the_results": {"notes": ["No value is given. PBEsol loses its moments, so the response would be of another state than the ground state's. Either state may be the real one."]}, "run_times": {"this_property": ["PBEsol single point, 2 runs (29 atoms): 23 s (3×3×3 k-mesh, spin-polarised) and 33 s (6×6×6 k-mesh) on 4 vCPUs (Intel Xeon).", "PBEsol single point (29 atoms, 6×6×6 k-mesh, spin-polarised): 25 s on 16 vCPUs (Intel Xeon).", "PBEsol relaxation (29 atoms, 5×5×5 k-mesh, spin-polarised, 6 steps): 36 s on 16 vCPUs (Intel Xeon).", "Together these used 20 vCPU-minutes."]}}